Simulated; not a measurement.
{"formula": "BaSeS3", "space_group": "Pnma", "property": "dielectric response", "method": {"name": "r²SCAN perturbation theory for the field, and r²SCAN+rVV10 finite displacements for the vibrations, at 0 K", "program": "dft", "known_error": "In our tests against measurements, in r²SCAN, electronic permittivities of main-group and closed-shell compounds were typically 4% too high (65 crystals), and static ones under 20 were 4% off (85, mostly measured at room temperature)."}, "notes": ["The indices and the reflectance, at normal incidence, hold well below the gap and above the vibrations, and the polarisability is by Clausius and Mossotti's relation. A single permittivity is a mean over directions, and the single index and the reflectance follow from the mean electronic permittivity. The principal indices are listed lowest first, and the birefringence is their spread.", "Tensors have x along a and y in the plane of a and b, and a Born tensor is that of the atom at its site's listed position, with a row for each direction of the field. An element's sites are numbered in the structure's order.", "The listed frequencies are harmonic, at Γ and transverse, with each degenerate set given once. Stability away from Γ wasn't calculated.", "The remaining notes are on the crystal's structure and ground state.", "The gap in r²SCAN+rVV10 is typically 20 to 30% too narrow, by our tests."], "values": {"static_permittivity": 11.0, "electronic_permittivity": 5.9, "ionic_permittivity": 5.06, "refractive_index": 2.43, "principal_refractive_indices": [2.285, 2.448, 2.546], "birefringence": 0.261, "reflectance_below_the_gap": 0.174, "electronic_polarisability_Å3_per_formula_unit": 19.5, "static_permittivity_tensor": [[8.73, 0, 0], [0, 13.1, 0], [0, 0, 11.1]], "electronic_permittivity_tensor": [[5.22, 0, 0], [0, 6.48, 0], [0, 0, 5.99]], "born_charges_e": [{"site": "Ba", "mean": 2.8, "tensor": [[2.54, 0, -0.14], [0, 2.93, 0], [-0.3, 0, 2.92]]}, {"site": "Se", "mean": 2.14, "tensor": [[1.92, 0, -0.12], [0, 2.23, 0], [-0.1, 0, 2.26]]}, {"site": "S1", "mean": -1.63, "tensor": [[-1.53, 0, -0.05], [0, -0.94, 0], [0.18, 0, -2.42]]}, {"site": "S2", "mean": -1.65, "tensor": [[-1.47, 0.01, 0.1], [-0.34, -2.11, -0.65], [0, -0.56, -1.38]]}], "infrared_active_frequencies_cm-1": [63, 73, 87, 92, 97, 109, 109, 126, 141, 141, 156, 185, 196, 214, 224, 241, 352, 353, 353, 380, 388], "permittivity_that_each_adds": [0.07, 1.31, 0.45, 0.83, 0.13, 0.01, 0.22, 0.01, 0.0, 0.33, 0.45, 0.0, 0.03, 0.0, 0.52, 0.0, 0.34, 0.0, 0.29, 0.04, 0.0], "other_optical_frequencies_cm-1": [54, 55, 55, 61, 67, 73, 79, 82, 84, 88, 89, 92, 96, 105, 107, 124, 125, 130, 132, 136, 150, 163, 187, 193, 194, 202, 211, 218, 244, 336, 344, 349, 351, 375, 383, 385], "highest_polar_longitudinal_frequency_cm-1": 388}, "structure": {"cell": {"a": 7.197, "b": 6.701, "c": 10.93}, "sites": [["Ba", "4c", 0.2473, 0.25, 0.0846], ["Se", "4c", 0.0056, 0.25, 0.7453], ["S", "4c", 0.142, 0.25, 0.5646], ["S", "8d", 0.1323, 0.5084, 0.8382]], "relaxed_in": "r²SCAN+rVV10", "starting_structure": "a calculated one from the Alexandria database"}, "ground_state": {"method": "r²SCAN+rVV10", "program": "dft", "energy_above_hull_meV_per_atom": 35, "magnetic_order": "none"}, "notes_on_the_results": {"notes": ["Of the 5.06 that the ions add to the mean permittivity, 1.31 comes from the vibration at 73 cm⁻¹ (kinetic energy 45% S, 36% Ba and 19% Se), 0.83 from that at 92 cm⁻¹ (47% Ba, 32% Se and 20% S) and 0.52 from that at 224 cm⁻¹ (70% S and 27% Se). The polar vibrations' mean frequency, weighted by what each adds and taken over inverse squares, is 101 cm⁻¹.", "The lowest optical vibration's kinetic energy is 79% Ba and 18% S, and the highest one's 80% S and 20% Se.", "The structure's symmetry forbids piezoelectricity."]}, "run_times": {"this_property": ["r²SCAN+rVV10 finite-difference Γ-point phonons with their ground state (20 atoms, 36 k-points): 2.0 min on 16 vCPUs (AMD EPYC).", "r²SCAN DFPT permittivity and Born charges with their ground state (20 atoms, 36 k-points, further k-points of its own for the field's response): 64 s on 16 vCPUs (AMD EPYC).", "Together these used 49 vCPU-minutes."]}}